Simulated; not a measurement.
{"formula": "Y2AgGe2", "space_group": "P4/mbm", "property": "optical response and colour of a metal", "method": {"name": "r²SCAN", "program": "dft", "known_error": "In our tests on 21 metals, its reflectance near 633 nm missed the measured one by 4 percentage points in the median, but by 19 to 28 in copper, TiN and AuAl₂, and in an earlier test by 38 in VN."}, "notes": ["The spectrum is that of independent particles, without local fields or spin–orbit coupling. The free electrons' damping isn't calculated, but taken as 0.1 eV. The transitions between bands are smeared by 0.1 eV, and their lifetimes, which would smooth peaks and dips, are left out.", "A reflectance is a flat surface's at normal incidence, and the colour is that of its mirror reflection in daylight. They and ε are means over polarisations. The film is free-standing and has that mean ε, and the sunlight is AM1.5G. The sphere is far smaller than the wavelength, and a value for a range is a mean over photon energy. The dip is the lowest clear local minimum from 390 to 750 nm, and its place is only rough.", "r²SCAN puts the filled d bands of Ag too high, so any transitions from them begin too low, in a true metal by some tenths of an eV.", "The lowest plasmon is taken as the first energy at which ε₁ rises through zero with an ε₂ under 2, or under 5 if that zero is sharp. The strongest peak of energy loss can lie far higher. Over 8 eV ε₁ often grazes zero, so the plasmon can be many eV wide, and another zero could have counted. Its energy hasn't been tested against measurement."], "structure": {"cell": {"a": 7.141, "c": 4.255}, "sites": [["Y", "4g", 0.1766, 0.6766, 0], ["Ag", "2b", 0, 0, 0.5], ["Ge", "4h", 0.3751, 0.8751, 0.5]], "relaxed_in": "r²SCAN", "starting_structure": "a calculated one from the Alexandria database"}, "values": {"unscreened_plasma_energy_of_free_electrons_eV": 3.67, "least_unscreened_plasma_energy_over_polarisations_eV": 3.31, "polarisation_of_plasmon_and_onset": "across c", "lowest_plasmon_eV": 14.44, "interband_onset_eV": null, "reflectance_percent": {"450 nm": 44, "550 nm": 42, "633 nm": 41, "650 nm": 40}, "permittivity_at_633_nm": {"ε1": 7.6, "ε2": 13}, "dip_in_reflectance": {"wavelength_nm": 690, "reflectance_percent": 39}, "interband_ε2": {"0.5 eV": 32, "0.75 eV": 26, "1 eV": 16, "1.25 eV": 16, "1.5 eV": 14, "2 eV": 13, "3 eV": 15, "5 eV": 9.3}, "colour_CIELAB": {"L*": 71, "a*": 0, "b*": -3, "C*": 3}, "sunlight_absorbed_by_an_opaque_piece_percent": 53, "daylight_through_a_10_nm_film_percent": 31, "width_of_hyperbolic_range_eV": 0.0, "absorption_of_a_small_sphere_in_water_um2_per_um3": {"400 to 700 nm": 13, "700 to 1350 nm": 8.1}, "mean_interband_ε2_from_800_to_2500_nm": 21}, "ground_state": {"method": "r²SCAN", "program": "dft", "energy_above_hull_meV_per_atom": 47, "magnetic_order": "none"}, "notes_on_the_results": {"notes": ["The free electrons' plasma energy is 3.67 eV (3.8 across c and 3.3 along c). The plasmon is given for light polarised across c, where the crystal conducts best. That polarisation's ε₁ first rises through zero at 1.05 eV, but with an ε₂ of 19 that is too damped to count as a plasmon. The lowest zero that is sharp, or has little loss, is the plasmon at 14.44 eV.", "Up to 8 eV, the mean ε₂ of the transitions between bands has local peaks of 36 at 0.6 eV and 15 at 2.6 eV. For light polarised across c, the ε₂ of the transitions between bands is already over 1 at 0.3 eV, the lowest energy that is looked at, so no onset is given. A clear window, in which it stays under 1 just above the plasmon, is looked for only where the plasmon lies under 5 eV.", "At 633 nm, depending on the polarisation, it reflects 42% across c and 37% along c, a contrast of 5 points.", "The absorption of a small sphere of it in water has no strong, clear peak between 0.5 and 5 eV, but rises to 54 μm² per μm³ by 5 eV. The sphere's plasmon needs ε₁ near −3.5 and a small ε₂.", "From 3.76 eV to 4.76 eV, ε₁ is negative for one polarisation and positive for another, and that is the widest of several such stretches. But to count as hyperbolic it has to be larger in size than ε₂ in both, and no such range is 0.05 eV wide. Within that stretch it comes nearest at 4.28 eV, where ε is −2.5 + 10i across c and 4.0 + 12i along c."]}, "run_times": {"this_property": ["r²SCAN single point with independent-particle optics (10 atoms, 252 k-points, 63-point k-mesh for the optics, 152 bands, k·p interpolation between the k-points): 72 s on 4 vCPUs (AMD EPYC)."]}}